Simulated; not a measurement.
{"formula": "PbCu2O2", "space_group": "C2/c", "property": "the band gap as a Kohn–Sham gap plus an explicit derivative discontinuity", "method": {"name": "the GLLB-SC potential, starting from the crystal as relaxed in r²SCAN", "program": "GPAW 26.7.0", "run_in": "GLLB-SC", "in_general": "Kuisma and colleagues' potential (2010) models exact exchange, and jumps when an electron is added. It runs self-consistently on the ground state's structure, in any antiferromagnetic order, without spin–orbit coupling. Against measured gaps (Tran and Blaha's list, 2017), at measured cells, ours err by 0.35 eV without bias for 29 common s–p semiconductors. They average 0.8 eV too high for 19 wide-gap insulators, and 0.9 too low for four copper(I) compounds. GPAW gives the levels and the discontinuity, and our own scripts find the band edges. Any check in JDFTx uses pseudopotentials from an atomic solver of our own, since it can't read GPAW's files."}, "values": {"band_gap_in_GLLB-SC_in_eV": 2.29, "excess_of_the_least_direct_gap_over_the_band_gap_in_GLLB-SC_in_eV": 0.23}, "structure": {"cell": {"a": 8.125, "b": 8.349, "c": 6.013, "beta": 132.51}, "sites": [["Pb", "4e", 0, 0.3769, 0.25], ["Cu", "4a", 0, 0, 0], ["Cu", "4c", 0.25, 0.25, 0], ["O", "8f", 0.1709, 0.1803, 0.2074]], "relaxed_in": "r²SCAN", "starting_structure": "a measured one from the Crystallography Open Database"}, "notes_on_the_results": {"notes": ["Band gap in GLLB-SC, by GPAW, on the structure that r²SCAN gave: 2.29 eV, indirect, from a point near k = (0.27, 0, −0.44) to the zone-boundary point k = (0, 1, 0). The least direct gap is 2.52 eV, at the zone-boundary point k = (0, 1, 0). Here k is in the reciprocal axes of the conventional cell.", "The Kohn–Sham levels lie 1.61 eV apart, and the derivative discontinuity raises the empty ones by 0.68 eV.", "Band gap in r²SCAN itself, by our DFT code in the ground state: 0.85 eV, indirect, from the zone-boundary point k = (0.5, 0.5, −0.5) to the zone-boundary point k = (0, 1, 0)."]}, "run_times": {"this_calculation": ["GPAW, GLLB-SC ground state and band-edge search (10 atoms, 5×5×5 k-mesh): 2.0 min on 16 vCPUs (Intel Xeon)."]}}